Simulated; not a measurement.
{"formula": "Nb3V2W2", "space_group": "C2/m", "property": "relaxed structure and formation energy", "method": {"name": "r²SCAN", "program": "dft", "known_error": "On alloys and other crystals with few anions or none in our tests, it missed measured formation enthalpies by 0.05 eV per atom and volumes by 1.5% on average. Its competing phases and elements may have used any of our builds. Put on one zero, their energies agreed within 0.13 meV per atom in nine of ten, but about one magnetic run in fifty ended in another state."}, "notes": ["A learned potential took the relaxation's first steps, and DFT finished it. No distortion of lower symmetry was looked for, except any that an order of spins or orbitals brings, so the crystal may be unstable against one.", "The values with spin–orbit coupling rest on a further run, with no atom moved. All the others leave it out.", "The hull is built from a list of measured and predicted phases of these elements, in the same method. Most of those were relaxed by a learned potential and then loosely by DFT, which in a few left the potential's cell as it was.", "In our tests the cohesive energies of 22 transition metals missed by 0.4 eV per atom on average, and a compound carries its elements' errors in proportion.", "The states at the Fermi level are averaged over about 0.1 eV.", "A label such as Nb1 counts that element's sites, in the structure's order.", "The formation energy is relative to bcc Nb, bcc V and bcc W.", "Our list of phases has no other structure of this formula, so none was compared."], "structure": {"cell": {"a": 10.052, "b": 3.163, "c": 7.151, "beta": 98.74}, "sites": [["Nb", "2a", 0, 0, 0], ["Nb", "4i", 0.1377, 0, 0.4273], ["V", "4i", 0.4216, 0, 0.2837], ["W", "4i", 0.2815, 0, 0.8583]], "relaxed_in": "r²SCAN", "before_relaxation": {"source": "a calculated one from the Alexandria database", "space_group": "C2/m", "cell": {"a": 10.113, "b": 3.179, "c": 7.195, "beta": 99.02}, "sites": [["Nb", "2a", 0, 0, 0], ["Nb", "4i", 0.1377, 0, 0.4274], ["V", "4i", 0.4226, 0, 0.2841], ["W", "4i", 0.2813, 0, 0.8584]]}}, "values": {"formation_energy_eV_per_atom": 0.006, "energy_above_hull_meV_per_atom": 79, "cohesive_energy_eV_per_atom": 6.36, "band_gap_eV": 0.0, "states_at_fermi_level_per_eV_per_atom": 1.1, "unenhanced_sommerfeld_coefficient_mJ_per_K2_per_mol_of_atoms": 2.59, "density_g_per_cm3": 11.06, "volume_Å3_per_atom": 16.05, "magnetic_order": "none", "formation_energy_with_spin_orbit_eV_per_atom": 0.013, "band_gap_with_spin_orbit_eV": 0.0, "states_at_fermi_level_with_spin_orbit_per_eV_per_atom": 1.11, "dimensions_of_bonding": 3, "is_polar": false, "nearest_neighbours_Å": {"V–W": 2.66, "Nb–V": 2.74, "Nb–W": 2.77}, "neighbours": {"Nb1": "6 W (4 at 2.77 and 2 at 3.15 Å), 4 V at 2.78 Å and 4 Nb at 3.16 Å", "Nb2": "5 V (2 at 2.74, 2 at 2.76 and 1 at 3.18 Å), 3 W (2 at 2.80 and 1 at 3.20 Å) and 6 Nb (2 at 2.82, 1 at 3.10 and 3 at 3.16 Å)", "V": "4 W (2 at 2.66, 1 at 3.15 and 1 at 3.30 Å), 7 Nb (6 at 2.74 to 2.78 and 1 at 3.18 Å) and 3 V (2 at 3.16 and 1 at 3.25 Å)", "W": "4 V (2 at 2.66, 1 at 3.15 and 1 at 3.30 Å), 4 W (2 at 2.72 and 2 at 3.16 Å) and 6 Nb (4 at 2.77 to 2.80 and 2 at 3.15 to 3.20 Å)"}, "lowest_mixture_of_other_formulas": [{"formula": "Nb2V3W", "space_group": "R-3m", "share_of_atoms": 0.571, "formation_energy_eV_per_atom": -0.089, "structure_is_from": "Alexandria"}, {"formula": "NbW", "space_group": "Fd-3m", "share_of_atoms": 0.381, "formation_energy_eV_per_atom": -0.058, "structure_is_from": "OQMD"}, {"formula": "Nb", "share_of_atoms": 0.048}], "energy_above_that_mixture_meV_per_atom": 79}, "notes_on_the_results": {"notes": ["No lower state came from starting with parallel or opposed spins."]}, "run_times": {"relaxation_and_ground_state": ["The learned potential PET-OMat, first guess at the structure, which DFT may not use (7 atoms): 7 s on 4 vCPUs (AMD EPYC).", "r²SCAN single point, 15 runs (7 atoms): from 8 s (324 k-points, light settings) to 48 s (324 k-points, spin-polarised, light settings) on 4 vCPUs, summing to 6.9 min.", "r²SCAN single point, 5 runs: from 9 s (7 atoms, 960 k-points) to 27 s (14 atoms, 200 k-points, spin-polarised, light settings) on 16 vCPUs (AMD EPYC), summing to 96 s.", "r²SCAN relaxation, 2 runs (7 atoms, 6 steps): 13 s (384 k-points) and 21 s (960 k-points) on 16 vCPUs (AMD EPYC).", "r²SCAN single point with band energies (7 atoms, 432 k-points, bands at 514 k-points): 12 s on 16 vCPUs (AMD EPYC).", "r²SCAN single point with density of states (7 atoms, 162 k-points, 1,296-point k-mesh for the density of states): 8 s on 16 vCPUs (AMD EPYC).", "r²SCAN+SOC single point with density of states (7 atoms, 162 k-points, 1,296-point k-mesh for the density of states): 28 s on 16 vCPUs (AMD EPYC).", "Together these used 76 vCPU-minutes."]}}